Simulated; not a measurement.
{"formula": "BN", "space_group": "F-43m", "property": "relaxed structure and ground state", "method": {"name": "vdW-DF3-opt2", "program": "VASP 6.6.1", "in_general": "The crystal is relaxed with density functional theory in VASP, a plane-wave PAW code, using vdW-DF3-opt2, a nonlocal van der Waals functional, with spin. DFT starts from a learned potential's guess (PET-MAD or PET-OMat) where that lies near the starting structure, and from the starting structure too where the guess goes far. A few collinear magnetic orders are tried wherever a moment survives, and the relaxation keeps the starting symmetry unless such an order lowers it. All this is at 0 K, for perfectly ordered crystals, without zero-point energy, spin–orbit coupling or a Hubbard U. VASP gives the energies, forces and stresses, and our own optimiser moves the atoms and the cell, with the stress corrected for the finite cutoff."}, "values": {"volume_Å3_per_atom": 5.91, "density_g_per_cm3": 3.49, "formation_energy_eV_per_atom": -1.377, "band_gap_eV": 4.51, "least_direct_gap_eV": 8.82, "magnetic_order": "none"}, "structure": {"cell": {"a": 3.616}, "sites": [["B", "4a", 0, 0, 0], ["N", "4c", 0.25, 0.25, 0.25]], "relaxed_in": "vdW-DF3-opt2", "starting_structure": "a measured one from the Crystallography Open Database", "before_relaxation": {"space_group": "F-43m", "cell": {"a": 3.615}, "sites": [["B", "4a", 0, 0, 0], ["N", "4c", 0.25, 0.25, 0.25]]}}, "measured": ["Measured at an unlisted temperature: a = 3.615 Å (Wyckoff, Crystal Structures, volume 1, 1963; COD 9008834). That crystal was made under high pressure. The relaxed volume is 0.1% larger."], "notes_on_the_results": {"notes": ["Relaxed BN: space group F-43m, 2 atoms in the primitive cell, 5.91 Å³ per atom, 3.49 g/cm³", "Neighbours: B has 4 N at 1.57 Å. N has 4 B at 1.57 Å.", "Formation energy: −1.377 eV per atom, from α-rhombohedral B (space group R-3m) and N₂ molecules.", "Magnetism: no moments survive from a start with parallel spins.", "Band gap (vdW-DF3-opt2): 4.51 eV, indirect, from Γ to X. The least direct gap is 8.82 eV, at Γ."]}, "run_times": {"this_calculation": ["VASP, vdW-DF3-opt2 single point, 2 runs (2 atoms): 6 s (12×12×12 k-mesh) and 8 s (7×7×7 k-mesh, spin-polarised, light settings) on 16 vCPUs (AMD EPYC).", "The learned potential PET-OMat, finite-difference Hessian to precondition DFT's relaxation (2 atoms): 7 s on 4 vCPUs (AMD EPYC).", "VASP, vdW-DF3-opt2 relaxation (2 atoms, 7×7×7 k-mesh, 3 steps): 11 s on 16 vCPUs (AMD EPYC).", "VASP, vdW-DF3-opt2 single point with band energies (2 atoms, 9×9×9 k-mesh, bands at 150 k-points): 11 s on 16 vCPUs (Intel Xeon).", "Together these used 10 vCPU-minutes."]}}